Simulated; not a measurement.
{"formula": "Cu2NiSnSe4", "space_group": "C2", "property": "plasma frequency and Fermi velocity", "method": {"name": "r²SCAN", "program": "The DFT code and BoltzTraP2 26.3.1", "known_error": "In our tests on 28 metals, its plasma frequencies missed the measured ones by 13% in the median and were mostly too high, most of all in the magnets Fe and FeSn, at 1.7 and 2.6 times the measured."}, "notes": ["BoltzTraP2 interpolated the bands from 1256 irreducible k-points. The sums over the Fermi surface are at 300 K, without spin–orbit coupling. The plasma frequency is Drude's, unscreened. All electrons are taken to have one mean free path λ, which isn't calculated. Correlations that make electrons heavier are left out.", "These are the figures of the magnetic order that is given, and can change much with that order.", "The remaining notes are on the crystal's structure and ground state.", "Without a U, r²SCAN can turn an insulating sulfide or selenide with moments into a metal, as r²SCAN did GaV₄S₈ in our tests, though most such metals had no gap in HSE06 either.", "r²SCAN can give a metal moments that are too large, or that the real one lacks, and can choose the wrong order."], "caution": "Some of these results are doubtful; see the notes after them.", "structure": {"cell": {"a": 12.477, "b": 5.533, "c": 5.7, "beta": 115.2}, "sites": [["Cu", "4c", 0.2465, 0, 0.2379], ["Ni", "2a", 0, 0.5356, 0], ["Sn", "2b", 0, 0.0153, 0.5], ["Se", "4c", 0.1283, 0.2744, 0.9033], ["Se", "4c", 0.136, 0.7326, 0.3815]], "relaxed_in": "r²SCAN", "starting_structure": "a calculated one from the Alexandria database"}, "values": {"plasma_frequency_eV": 1.01, "rms_fermi_velocity_1e5_m_per_s": 2.85, "resistivity_times_mean_free_path_1e-16_ohm_m2": 156, "lowest_plasma_frequency_eV": 0.42, "highest_plasma_frequency_eV": 1.53, "resistivity_times_mean_free_path_along_best_axis_1e-16_ohm_m2": 78.3, "resistivity_times_mean_free_path_along_worst_axis_1e-16_ohm_m2": 590}, "ground_state": {"method": "r²SCAN", "program": "dft", "energy_above_hull_meV_per_atom": 24, "magnetic_order": "antiferromagnetic"}, "notes_on_the_results": {"notes": ["The plasma frequency is 1.53 eV at 20° from the normal to the ab plane, 0.74 along b and 0.42 along [10−1], with a root mean square of 1.01. On their own k-mesh, these sums have 0.11 states per eV and atom at the Fermi level.", "The resistivity times λ is 78.3 × 10⁻¹⁶ Ω m² at 23° from the normal to the ab plane, 210 along b and 590 at 4° from [10−1], with a harmonic mean of 156.", "In this method it has few carriers, whose number rests on a slight overlap of the bands, so these figures are only rough.", "The remaining notes are on the crystal's structure and ground state.", "The crystal's relaxation began in space group I-42m with 8 atoms in the primitive cell, and didn't keep that symmetry."]}, "run_times": {"this_property": ["r²SCAN single point with band energies, 10 runs (16 atoms, 512 k-points, spin-polarised): from 2.0 min (bands at 69 k-points) to 5.5 min (bands at 320 k-points) on 16 vCPUs (AMD EPYC), summing to 41 min.", "BoltzTraP2, band interpolation and Boltzmann transport, 4 runs (16 atoms): from 3 s (10 bands, 69 irreducible k-points) to 7 s (10 bands, 1,256 irreducible k-points) on 4 vCPUs (AMD EPYC), summing to 16 s.", "Together these used 11 vCPU-hours."]}}